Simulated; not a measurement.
{"formula": "TlInGeCl6", "space_group": "P312", "property": "refractive index and optical absorption", "method": {"name": "r²SCAN+rVV10 by independent particles, moved to HSE06's gap, without excitons, local fields, phonons or spin–orbit coupling", "program": "dft", "known_error": "In our tests on 54 crystals with direct gaps over 1.2 eV, it missed the refractive index measured below the gap by 3% on average, while Abbe numbers were about a quarter too high, and absorption near the edge was often only half the measured."}, "notes": ["If p, d or f levels of Tl form a band edge, spin–orbit coupling mixes them, which can brighten a weak or forbidden transition, though not one that parity forbids.", "The onsets share the error of HSE06's gap. In our tests on 31 oxides and halides of Zn, Cd, Ga, In, Ge, Sn or Sb, HSE06's gap was nearly always narrower than the measured one, by 0.55 eV on average.", "In our tests on five halides of Tl or Pb, HSE06's gap with the coupling was 0.4 to 1.0 eV narrower than the measured one.", "Coordinates of k are in the reciprocal axes of the conventional cell.", "The remaining notes are on the crystal's structure and ground state.", "Without spin–orbit coupling, the gap in r²SCAN+rVV10 of a halide of Tl or Pb is typically about 10% too narrow.", "With spin–orbit coupling a gap in r²SCAN+rVV10 is usually too narrow, so it needn't be nearer the real one than the gap without."], "caution": "Some of these results are doubtful; see the notes after them.", "values": {"refractive_index_at_long_wavelengths": 1.94, "electronic_permittivity": 3.75, "refractive_index_at_589_nm": 2.0, "refractive_index_at_589_nm_by_polarisation": {"across c": 2.0, "along c": 1.99}, "birefringence_at_long_wavelengths": 0.011, "birefringence_at_589_nm": 0.011, "abbe_number": 21, "onset_of_direct_absorption_at_1_per_μm_eV": 3.95, "onset_above_band_gap_eV": 0.38, "onset_of_direct_absorption_at_10_per_μm_eV": 4.68, "direct_absorption_at_589_nm_per_μm": 0, "efficiency_of_an_ideal_solar_cell_0.5_μm_thick_by_direct_absorption_percent": 0.0}, "structure": {"cell": {"a": 6.761, "c": 6.748}, "sites": [["Tl", "1a", 0, 0, 0], ["In", "1d", "1/3", "2/3", 0.5], ["Ge", "1f", "2/3", "1/3", 0.5], ["Cl", "6l", 0.0154, 0.3793, 0.2806]], "relaxed_in": "r²SCAN+rVV10", "starting_structure": "a calculated one from the Alexandria database"}, "ground_state": {"method": "r²SCAN+rVV10", "program": "dft", "energy_above_hull_meV_per_atom": 52, "magnetic_order": "none"}, "notes_on_the_results": {"notes": ["Every transition is moved up by 0.64 eV, which makes the least direct gap 3.95 eV, as in HSE06. The band gap in HSE06 is 3.56 eV, and without phonons nothing is absorbed between the two.", "The transition across r²SCAN+rVV10's least direct gap, at a point near k = (0, 0, 0.17), is weak: its Kane energy 2|p|²/m is 0.36 eV, as a mean over polarisations (0.00 across c and 1.1 along c). The first transition at that point whose mean Kane energy is 1 eV or more lies 1.52 eV higher.", "The polarisations' onsets lie close together: their spread, from where one reaches 1 per μm to where all do, is 0.04 eV.", "Up to 11 eV, the mean ε₂, smoothed by 0.1 eV, has peaks of 0.32 at 4.1 eV, 4.7 at 5.5 eV, 7.0 at 7.0 eV and 4.3 at 8.0 eV.", "Spin–orbit coupling, which is left out, narrows the least direct gap by 0.10 eV, and may move the onsets by as much."]}, "run_times": {"this_property": ["HSE06 single point with band energies (9 atoms, 4×4×4 k-mesh, bands at 3 k-points): 43 s on 16 vCPUs (Intel Xeon).", "r²SCAN+rVV10 single point with independent-particle optics (9 atoms, 80 k-points, 89 bands, k·p interpolation between the k-points): 69 s on 4 vCPUs (Intel Xeon).", "r²SCAN+rVV10 single point with independent-particle optics (9 atoms, 80 k-points, 1 k-point for the optics, 21 empty bands): 45 s on 4 vCPUs (Intel Xeon).", "Together these used 19 vCPU-minutes."]}}